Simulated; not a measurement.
{"formula": "SrZn(SeO4)2", "space_group": "R-3", "property": "Seebeck coefficient against doping and temperature", "of": {"carriers": "electrons"}, "method": {"name": "Boltzmann equation at a constant relaxation time, on r²SCAN's bands with spin–orbit coupling", "program": "The DFT code and BoltzTraP2 26.3.1", "known_error": "In our only tests with gaps over 1 eV in r²SCAN, on three oxides and TiCoSb, whose gaps reach 2.2 eV, it fell short of all 14 measured coefficients, typically by a third."}, "notes": ["BoltzTraP2 interpolated the bands from 234 k-points that symmetry leaves distinct, and misses further points near the edges by about 1 meV.", "Each mass is that of one parabolic band with as many electrons and the same conductivity or Seebeck coefficient.", "The values without an axis are for grains of all orientations side by side.", "While one sign of carrier conducts, the coefficient depends on how the relaxation time changes with energy, and not on its length. The second set of values has scattering in proportion to the density of states, which in doped crystals missed measurements by more, nearly always falling short, and sometimes had the wrong sign.", "The highest power factor is sought among the dopings of 10¹⁷ to 10²¹ per cm³ that give the coefficient the carriers' own sign, and leave the Fermi level within 0.5 eV of the gap.", "Doping only moves the Fermi level in the static crystal's bands, which is crude at 10²¹ per cm³. Phonon drag and polarons are left out, and whether the crystal can be so doped or so heated isn't calculated.", "The remaining notes are on the crystal's structure and ground state.", "The gap in r²SCAN is typically 20 to 30% too narrow, by our tests."], "caution": "Some of these results are doubtful; see the notes after them.", "values": {"net_doping_per_cm3": [1e+18, 1e+19, 1e+20, 1e+21], "seebeck_coefficient_microvolt_per_K": {"300 K": [-397, -207, -66, null], "600 K": [-488, -293, -121, null], "900 K": [-542, -346, -163, null]}, "seebeck_coefficient_with_scattering_by_density_of_states_microvolt_per_K": {"300 K": [-346, -163, -40, null], "600 K": [-437, -243, -81, null], "900 K": [-488, -292, -115, null]}, "seebeck_coefficient_by_axis_microvolt_per_K": {"a": {"300 K": [-397, -207, -66, null], "600 K": [-488, -293, -121, null], "900 K": [-543, -346, -164, null]}, "c": {"300 K": [-397, -207, -65, null], "600 K": [-487, -292, -120, null], "900 K": [-540, -344, -161, null]}}, "conductivity_over_relaxation_time_1e18_per_ohm_m_s": {"300 K": [0.058, 0.58, 5.4, null], "600 K": [0.056, 0.56, 5.3, null], "900 K": [0.053, 0.53, 5.1, null]}, "conductivity_over_relaxation_time_by_axis_1e18_per_ohm_m_s": {"a": {"300 K": [0.063, 0.62, 5.8, null], "600 K": [0.06, 0.6, 5.7, null], "900 K": [0.057, 0.57, 5.5, null]}, "c": {"300 K": [0.05, 0.49, 4.6, null], "600 K": [0.048, 0.47, 4.5, null], "900 K": [0.045, 0.45, 4.3, null]}}, "fermi_level_above_the_conduction_band_bottom_eV": {"300 K": [-0.05, 0.02, 0.16, null], "600 K": [-0.16, -0.04, 0.14, null], "900 K": [-0.3, -0.11, 0.11, null]}, "conductivity_mass_in_electron_masses": {"300 K": [0.48, 0.49, 0.52, null], "600 K": [0.5, 0.51, 0.53, null], "900 K": [0.53, 0.53, 0.55, null]}, "seebeck_mass_in_electron_masses": {"300 K": [0.47, 0.47, 0.48, null], "600 K": [0.48, 0.48, 0.49, null], "900 K": [0.49, 0.49, 0.49, null]}, "highest_power_factor_over_relaxation_time_1e10_W_per_m_K2_s": {"300 K": 2.8, "600 K": 7.7, "900 K": 14}, "doping_at_that_power_factor_per_cm3": {"300 K": 3e+19, "600 K": 8e+19, "900 K": 1e+20}, "seebeck_coefficient_at_that_power_factor_microvolt_per_K": {"300 K": -130, "600 K": -135, "900 K": -139}, "gap_of_these_bands_eV": 3.97}, "structure": {"cell": {"a": 4.951, "c": 21.732}, "sites": [["Sr", "3a", 0, 0, 0], ["Zn", "3b", 0, 0, 0.5], ["Se", "6c", 0, 0, 0.2451], ["O", "6c", 0, 0, 0.321], ["O", "18f", 0.0002, 0.3202, 0.2242]], "relaxed_in": "r²SCAN", "starting_structure": "a calculated one from the Alexandria database"}, "ground_state": {"method": "r²SCAN", "program": "dft", "energy_above_hull_meV_per_atom": 51, "magnetic_order": "none"}, "notes_on_the_results": {"notes": ["The bands have a gap of 3.97 eV, against a gap of 3.97 eV without spin–orbit coupling.", "Within 0.3 eV of their bottom, the conduction bands have minima at Γ (one valley).", "A null Seebeck coefficient at one doping is where the Fermi level would lie over 0.5 eV beyond the gap, which wasn't calculated."]}, "run_times": {"this_property": ["r²SCAN+SOC single point with band energies, 3 runs (12 atoms, 81 k-points): from 10 s (bands at 28 k-points) to 32 s (bands at 200 k-points) on 16 vCPUs (Intel Xeon), summing to 57 s.", "BoltzTraP2, band interpolation and Boltzmann transport (12 atoms, 11 bands, 234 irreducible k-points): 11 s on 4 vCPUs (Intel Xeon).", "BoltzTraP2, band interpolation and search for valleys (12 atoms, 11 bands, 234 irreducible k-points): 4 s on 4 vCPUs (Intel Xeon).", "Together these used 16 vCPU-minutes."]}}